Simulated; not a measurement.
{"formula": "C14H15IO4S", "space_group": "P-1", "property": "electric field gradients and quadrupole couplings", "method": {"name": "r²SCAN+rVV10", "program": "dft", "known_error": "In our tests on 74 crystals, 83 quadrupole couplings of various elements lay typically 10% from the measured ones, and within 25% four times in five, though small ones can be far off."}, "notes": ["The gradients are for atoms at rest. Vzz is the tensor's principal value of largest size. A coupling is the size of eQVzz/h, for the isotope's tabulated quadrupole moment Q (Stone, IAEA, INDC(NDS)-0833, 2021). A site's number counts its element's sites in the structure's order.", "Spin–orbit coupling is left out, which can move the gradients at and beside I. In our tests it moved some heavy elements' by next to nothing, and Bi's in Bi₂Se₃ by over half.", "Our tests had no ²H. Where water or a CH₃, NH₃ or NH₄ group turns, a measured coupling is an average, and can be far smaller.", "The remaining notes are on the crystal's structure and ground state.", "In a crystal of molecules, the gap in r²SCAN+rVV10 was typically 35 to 45% narrower than by G₀W₀ in our tests."], "caution": "Some of these results are doubtful; see the notes after them.", "structure": {"cell": {"a": 7.955, "b": 9.955, "c": 10.5, "alpha": 70.96, "beta": 82.09, "gamma": 65.9}, "sites": [["C", "2i", 0.0174, 0.2463, 0.0147], ["C", "2i", 0.0294, 0.2085, 0.6044], ["C", "2i", 0.0236, 0.8835, 0.281], ["C", "2i", 0.0358, 0.7556, 0.5247], ["C", "2i", 0.1504, 0.9396, 0.2992], ["C", "2i", 0.1599, 0.8138, 0.5429], ["C", "2i", 0.2139, 0.9044, 0.4286], ["C", "2i", 0.2463, 0.0302, 0.2119], ["C", "2i", 0.3559, 0.0446, 0.2914], ["C", "2i", 0.3688, 0.444, 0.8828], ["C", "2i", 0.397, 0.2955, 0.2309], ["C", "2i", 0.4332, 0.5474, 0.3256], ["C", "2i", 0.473, 0.5165, 0.1908], ["C", "2i", 0.4865, 0.1218, 0.2596], ["H", "2i", 0.0141, 0.3246, 0.0684], ["H", "2i", 0.0127, 0.3152, 0.3892], ["H", "2i", 0.0039, 0.6931, 0.0927], ["H", "2i", 0.0301, 0.0887, 0.8178], ["H", "2i", 0.0832, 0.8057, 0.9451], ["H", "2i", 0.2109, 0.789, 0.6418], ["H", "2i", 0.2474, 0.4996, 0.8183], ["H", "2i", 0.3142, 0.5235, 0.3747], ["H", "2i", 0.3494, 0.5769, 0.1286], ["H", "2i", 0.3316, 0.48, 0.9737], ["H", "2i", 0.4043, 0.6683, 0.3111], ["H", "2i", 0.4087, 0.3194, 0.9113], ["H", "2i", 0.4169, 0.9259, 0.6574], ["H", "2i", 0.431, 0.9014, 0.8297], ["H", "2i", 0.4471, 0.5243, 0.6089], ["O", "2i", 0.2335, 0.3733, 0.2219], ["O", "2i", 0.2413, 0.9721, 0.9866], ["O", "2i", 0.3355, 0.9714, 0.424], ["O", "2i", 0.4713, 0.6492, 0.7872], ["S", "2i", 0.2461, 0.0969, 0.0349], ["I", "2i", 0.2117, 0.3041, 0.6264]], "relaxed_in": "r²SCAN+rVV10", "starting_structure": "a measured one from the Crystallography Open Database"}, "values": {"sites": {"C1": {"Vzz_1e21_V_per_m2": 2.17, "asymmetry": 0.1}, "C2": {"Vzz_1e21_V_per_m2": -2.99, "asymmetry": 0.63}, "C3": {"Vzz_1e21_V_per_m2": 2.43, "asymmetry": 0.44}, "C4": {"Vzz_1e21_V_per_m2": 2.48, "asymmetry": 0.36}, "C5": {"Vzz_1e21_V_per_m2": 1.91, "asymmetry": 0.61}, "C6": {"Vzz_1e21_V_per_m2": 2.38, "asymmetry": 0.2}, "C7": {"Vzz_1e21_V_per_m2": -3.44, "asymmetry": 0.74}, "C8": {"Vzz_1e21_V_per_m2": -0.99, "asymmetry": 0.99}, "C9": {"Vzz_1e21_V_per_m2": -3.44, "asymmetry": 0.52}, "C10": {"Vzz_1e21_V_per_m2": 0.67, "asymmetry": 0.4}, "C11": {"Vzz_1e21_V_per_m2": 3.45, "asymmetry": 0.96}, "C12": {"Vzz_1e21_V_per_m2": 0.76, "asymmetry": 0.3}, "C13": {"Vzz_1e21_V_per_m2": 5.1, "asymmetry": 0.11}, "C14": {"Vzz_1e21_V_per_m2": 1.32, "asymmetry": 0.92}, "H1": {"Vzz_1e21_V_per_m2": 2.76, "asymmetry": 0.03, "isotope": "2H", "quadrupole_coupling_size_MHz": 0.191, "highest_NQR_line_MHz": 0.145}, "H2": {"Vzz_1e21_V_per_m2": 2.78, "asymmetry": 0.09, "isotope": "2H", "quadrupole_coupling_size_MHz": 0.192, "highest_NQR_line_MHz": 0.148}, "H3": {"Vzz_1e21_V_per_m2": 2.74, "asymmetry": 0.03, "isotope": "2H", "quadrupole_coupling_size_MHz": 0.189, "highest_NQR_line_MHz": 0.144}, "H4": {"Vzz_1e21_V_per_m2": 2.74, "asymmetry": 0.08, "isotope": "2H", "quadrupole_coupling_size_MHz": 0.189, "highest_NQR_line_MHz": 0.146}, "H5": {"Vzz_1e21_V_per_m2": 2.73, "asymmetry": 0.04, "isotope": "2H", "quadrupole_coupling_size_MHz": 0.189, "highest_NQR_line_MHz": 0.143}, "H6": {"Vzz_1e21_V_per_m2": 2.84, "asymmetry": 0.07, "isotope": "2H", "quadrupole_coupling_size_MHz": 0.196, "highest_NQR_line_MHz": 0.151}, "H7": {"Vzz_1e21_V_per_m2": 2.77, "asymmetry": 0.03, "isotope": "2H", "quadrupole_coupling_size_MHz": 0.191, "highest_NQR_line_MHz": 0.145}, "H8": {"Vzz_1e21_V_per_m2": 2.78, "asymmetry": 0.03, "isotope": "2H", "quadrupole_coupling_size_MHz": 0.192, "highest_NQR_line_MHz": 0.145}, "H9": {"Vzz_1e21_V_per_m2": 2.67, "asymmetry": 0.07, "isotope": "2H", "quadrupole_coupling_size_MHz": 0.185, "highest_NQR_line_MHz": 0.142}, "H10": {"Vzz_1e21_V_per_m2": 2.84, "asymmetry": 0.02, "isotope": "2H", "quadrupole_coupling_size_MHz": 0.196, "highest_NQR_line_MHz": 0.148}, "H11": {"Vzz_1e21_V_per_m2": 2.81, "asymmetry": 0.02, "isotope": "2H", "quadrupole_coupling_size_MHz": 0.194, "highest_NQR_line_MHz": 0.147}, "H12": {"Vzz_1e21_V_per_m2": 2.75, "asymmetry": 0.03, "isotope": "2H", "quadrupole_coupling_size_MHz": 0.19, "highest_NQR_line_MHz": 0.144}, "H13": {"Vzz_1e21_V_per_m2": 2.7, "asymmetry": 0.06, "isotope": "2H", "quadrupole_coupling_size_MHz": 0.187, "highest_NQR_line_MHz": 0.143}, "H14": {"Vzz_1e21_V_per_m2": 2.42, "asymmetry": 0.05, "isotope": "2H", "quadrupole_coupling_size_MHz": 0.167, "highest_NQR_line_MHz": 0.127}, "H15": {"Vzz_1e21_V_per_m2": 2.76, "asymmetry": 0.03, "isotope": "2H", "quadrupole_coupling_size_MHz": 0.191, "highest_NQR_line_MHz": 0.145}, "O1": {"Vzz_1e21_V_per_m2": -14.8, "asymmetry": 0.02, "isotope": "17O", "quadrupole_coupling_size_MHz": 9.17, "highest_NQR_line_MHz": 2.75}, "O2": {"Vzz_1e21_V_per_m2": 16.6, "asymmetry": 0.27, "isotope": "17O", "quadrupole_coupling_size_MHz": 10.3, "highest_NQR_line_MHz": 3.04}, "O3": {"Vzz_1e21_V_per_m2": 14.2, "asymmetry": 0.34, "isotope": "17O", "quadrupole_coupling_size_MHz": 8.81, "highest_NQR_line_MHz": 2.59}, "O4": {"Vzz_1e21_V_per_m2": 15.0, "asymmetry": 0.36, "isotope": "17O", "quadrupole_coupling_size_MHz": 9.29, "highest_NQR_line_MHz": 2.72}, "S": {"Vzz_1e21_V_per_m2": -20.0, "asymmetry": 0.22, "isotope": "33S", "quadrupole_coupling_size_MHz": 33.5, "highest_NQR_line_MHz": 16.9}, "I": {"Vzz_1e21_V_per_m2": 107, "asymmetry": 0.06, "Vzz_axis": "towards a neighbouring C", "isotope": "127I", "quadrupole_coupling_size_MHz": 1781, "highest_NQR_line_MHz": 534}}}, "ground_state": {"method": "r²SCAN+rVV10", "program": "dft", "energy_above_hull_meV_per_atom": 216, "magnetic_order": "none"}, "notes_on_the_results": {"notes": ["By Löwdin's projections, I's p orbital along the axis of Vzz holds 1.11 electrons, and the two across it 1.94 each on average. These counts move charge from anions to cations, so they compare only between sites with like neighbours, and to about 0.03 electron. In our tests such counts followed large changes of a gradient, but not always those of about 10%.", "Where the asymmetry is near 1, Vzz's sign and axis say little.", "The remaining notes are on the crystal's structure and ground state.", "Its volume ends 7% smaller than in the measured structure from which it began. The calculation leaves out thermal and zero-point expansion."]}, "run_times": {"this_property": ["r²SCAN+rVV10 single point with electric field gradients (70 atoms, 60 k-points): 85 s on 16 vCPUs (Intel Xeon).", "r²SCAN+rVV10 single point (70 atoms, 60 k-points): 73 s on 16 vCPUs (Intel Xeon).", "Together these used 42 vCPU-minutes."]}}